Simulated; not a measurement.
{"fragment": "Ti(cyclo[CCHCHCHCH])Cp", "formula": "TiC10H9", "abbreviations": {"Cp": "cyclopentadienyl, C5H5"}, "face": "C54-TiSi₂(131)", "about": "Part of a network of reactions for the thermal atomic layer deposition of TiSi2 on itself. The slab was cut from the crystal at rev-vdW-DF2's lattice (a = 4.805, b = 8.267, c = 8.541 Å), and is 7.5 Å thick, with its lowest 50% of atoms held and Si and Ti outermost. In rev-vdW-DF2 its surface energy is 10% above that of the lowest face that was tried, (111), at chemical potentials midway between those of the film's equilibria with its two neighbouring solids. In rev-vdW-DF2's tests of this slab with Cl, CO and an adatom, a finer k-mesh than the energies' moved an energy of adsorption by up to 0.01 eV (0.8%), a wider cell (where the site was the same) by 0.008 eV (0.5%), and more held layers by 0.01 eV (0.7%), where the percentages are of those energies' mean size. By rev-vdW-DF2's static energies this ending would take up more Si even at the film's Si-poor limit, so a lone fragment here binds to a face that would probably be partly covered. The film is taken to be this form of the crystal, though it may grow in another, or be amorphous.", "method": "Plane-wave PAW DFT. rev-vdW-DF2 made the structures and vibrations, from starts that learned potentials proposed, and r²SCAN+rVV10, optB88-vdW and RPBE are single points on those structures. optB88-vdW is close kin to rev-vdW-DF2, so their agreement shows little, and RPBE has no dispersion, so it binds large fragments too weakly. A star marks what is adsorbed. Each fragment is alone in its cell on a clean face, where a film that grows is crowded and rough. Energies are electronic, with no zero-point energy unless they say so. The slab is Ti40Si80, with its lowest 60 atoms held, in a cell of 1.84 nm² by 25 Å, with a dipole correction. Its k-mesh is 2×2 shifted for structures and 3×3 for energies, which are extrapolated from a Gaussian smearing of 0.2 eV. Each energy had a search for lower electronic states. rev-vdW-DF2's also tested for a magnet, and the other methods have spin only where it found one. Free molecules and solids were relaxed in rev-vdW-DF2 too, in cells and meshes of their own, and each method has one cutoff for them and the slab. Atoms count as bonded within 1.22 times the sum of their covalent radii plus 0.1 Å, and hollows of different stacking aren't told apart. Wavenumbers are with the slab held still, so by the reduced mass the stretch of a bond to one of its atoms is too low, by up to about half where that atom is much the lighter.", "search": "The learned potential PET-MAD relaxed 112 starts, which were made by docking it at random sites. It then tried 96 changes to the lowest. Another learned potential relaxed 144 more starts. DFT relaxed 4 of the proposed structures.", "known_errors": ["Against 9 binding energies of H, O and small molecules on Ru, Rh and Ir, derived from measurements, the mean absolute error was 0.33 eV (29% of the mean size) in rev-vdW-DF2, 0.49 (43%) in r²SCAN+rVV10, 0.33 (29%) in optB88-vdW and 0.29 (25%) in RPBE. In rev-vdW-DF2, all of them were too strong. RPBE's error is mostly that of NH₃ and two alkanes, which it binds too weakly or not at all. In rev-vdW-DF2, 7 differences between them of over 0.2 eV (0.61 on average) were 25% off, and 100% had the right sign. So rev-vdW-DF2 missed our pass mark (0.2 eV and 25%, with differences under 50% off and 85% right in sign). Trends between faces are barely tested. No measured case had a halogen, a precursor or a large ligand, or was on Mo or a compound.", "In all 26 whole reactions that were checked against tabulated enthalpies (of metal halides, carbonyls and RuO₄), all four methods put the way from the gaseous precursor to the film too far uphill, by a mean 1.6 to 1.9 eV a molecule (47% to 57% of the mean size). Their spread doesn't show this error, and how it's shared among the steps is unknown.", "A random 75 early fragments were searched again, about three times as hard and from another seed. In rev-vdW-DF2 that found a state over 0.1 eV lower (3% of a mean formation energy) in 6 of them, by at most 0.8 eV. The larger ones among them had had about 50 to 65 starts on PET-MAD, where later ones have 112."], "first_starts_that_became_something_else_on_PET-MAD": {"Ti([CH]1[CH][CH][C]([CH]2[CH][CH][CH][CH]2)[CH]1)*": 14, "TiH(cyclo[CCCHCHCH])(Cp)*": 1, "Ti([CH]1[CH][CH][C]([C]2[CH][CH][CH][CH]2)[CH]1)* + H*": 1}, "formation_energy_eV": {"reaction": "Ti(solid) + 10 CH4(g) → Ti(cyclo[CCHCHCHCH])(Cp)* + 15.5 H2(g)", "rev-vdW-DF2": 7.67, "r²SCAN+rVV10": 8.95, "optB88-vdW": 7.6, "RPBE": 10.74, "range": "3.14 eV, 36% of their mean size (1.35 eV without RPBE)", "signs": "agree"}, "in_rev-vdW-DF2": {"bonded": "Ti to 3 Si and 2 Ti; C to 1 Ti (×6)", "bonds_to_the_slab_Å": {"Ti1–Si(s)": [2.62, 2.64, 2.74], "Ti1–Ti(s)": [2.99, 3.2], "C2–Ti(s)": [2.52], "C12–Ti(s)": [2.26], "C13–Ti(s)": [2.36], "C15–Ti(s)": [2.48], "C17–Ti(s)": [2.47], "C19–Ti(s)": [2.34]}, "own_bonds_Å": {"Ti1–C2": 2.35, "Ti1–C4": 2.4, "C2–C4": 1.43, "Ti1–C6": 2.38, "C4–C6": 1.41, "Ti1–C8": 2.39, "C6–C8": 1.43, "Ti1–C10": 2.39, "C2–C10": 1.43, "C8–C10": 1.41, "Ti1–C12": 2.08, "C12–C13": 1.44, "C13–C15": 1.42, "C15–C17": 1.42, "C12–C19": 1.43, "C17–C19": 1.42}, "bader_charge_e": -0.05, "bader_charges_e": {"Ti1": 1.45, "C2": -0.29, "C4": -0.13, "C6": -0.14, "C8": -0.1, "C10": -0.13, "C12": -0.51, "C13": -0.19, "C15": -0.13, "C17": -0.13, "C19": -0.16}, "work_function_eV": {"clean": 4.37, "with_it": 4.06}, "d_band_centre_of_the_bonded_atoms_when_clean_eV": 0.96, "largest_move_of_a_slab_atom_Å": 0.41, "wavenumbers_cm-1": "61 88 91 99 109 129 156 169 223 266 284 289 322 367 375 580 590 593 633 779 783 796 797 819 826 827 837 855 859 884 893 944 962 1007 1008 1018 1043 1045 1058 1112 1114 1164 1227 1275 1330 1332 1359 1377 1401 1406 1426 2832 3094 3110 3116 3117 3124 3130 3136 3161", "poses_and_their_eV_above_it_on_the_structures_mesh": [["Ti to 3 Si and 2 Ti; C to 1 Ti (×6)", 0.0], ["Ti to 3 Si and 2 Ti; C to 1 Ti (×6); H to 1 Ti", 0.03], ["Ti to 2 Si and 3 Ti; C to 1 Ti (×6); H to 1 Ti", 0.38], ["Ti to 2 Si and 3 Ti; C to 1 Ti (×2); H to 1 Ti (×2); C to 1 Si and 2 Ti", 0.42]], "structure_Å": "Ti1 0.00 0.00 1.68; C2 0.18 -2.23 2.43; H3 0.39 -3.20 1.95; C4 -1.13 -1.78 2.81; H5 -2.07 -2.17 2.42; C6 -0.98 -0.72 3.73; H7 -1.79 -0.13 4.16; C8 0.41 -0.53 3.97; H9 0.85 0.21 4.63; C10 1.12 -1.47 3.20; H11 2.20 -1.59 3.14; C12 0.71 1.83 2.36; C13 2.14 1.83 2.47; H14 2.78 0.95 2.57; C15 2.62 3.16 2.41; H16 3.65 3.49 2.50; C17 1.49 4.02 2.29; H18 1.52 5.11 2.27; C19 0.33 3.21 2.27; H20 -0.70 3.58 2.25; Si(s) 1.49 0.00 -0.49; Si(s) -1.40 -0.87 -0.51; Si(s) -1.44 1.54 0.09; Ti(s) 0.63 -2.36 -0.05; Ti(s) 1.42 2.52 0.33"}, "notes_on_the_results": {"doubts": ["It has a ring that lies on the slab, and holds its Ti by only one carbon, so it's well on the way to splitting."]}, "run_times": ["a search for a fragment's poses with the learned potential PET-MAD (140 atoms): 1,843 s on 16 vCPUs (Intel Xeon).", "relaxations with a learned potential, and not DFT (140 atoms): 34 s on one shared H100.", "rev-vdW-DF2 relaxation of a slab, 5 runs (120 to 140 atoms): 102 to 614 s each on 16 vCPUs (AMD EPYC, Intel Xeon).", "rev-vdW-DF2 single point on a slab, with a search for lower electronic states, 3 runs (120 to 140 atoms): 82 to 968 s each on 16 vCPUs (AMD EPYC, Intel Xeon).", "r²SCAN+rVV10 single point on a slab, with a search for lower electronic states, 2 runs (120 to 140 atoms): 370 to 383 s each on 16 vCPUs (AMD EPYC, Intel Xeon).", "optB88-vdW single point on a slab, with a search for lower electronic states, 2 runs (120 to 140 atoms): 157 to 191 s each on 16 vCPUs (Intel Xeon).", "RPBE single point on a slab, with a search for lower electronic states, 2 runs (120 to 140 atoms): 67 to 285 s each on 16 vCPUs (AMD EPYC, Intel Xeon).", "rev-vdW-DF2 force constants of an adsorbate by finite differences in the DFT code, 4 runs (140 atoms): 831 to 1,375 s each on 16 vCPUs (AMD EPYC, Intel Xeon)."]}